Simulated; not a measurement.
{"formula": "RbInMo2O8", "space_group": "Pnma", "property": "effective masses", "method": {"name": "r²SCAN without spin–orbit coupling or phonons, as the bare bands' conductivity masses, averaged over each edge's carriers at 300 K", "program": "The DFT code and BoltzTraP2 26.3.1"}, "notes": ["A carrier's mass is the harmonic mean over directions.", "The distance to the next band is the least at one k-point, among the states within 0.1 eV of the edge.", "Coordinates of k are in the reciprocal axes of the conventional cell.", "The remaining notes are on the crystal's structure and ground state.", "In a wide-gap oxide of Ti, V, Nb, Ta, Mo or W, the gap in r²SCAN is typically 0 to 15% below the measured edge of absorption, by our tests."], "caution": "Some of these results are doubtful; see the notes after them.", "structure": {"cell": {"a": 15.217, "b": 5.863, "c": 8.978}, "sites": [["Rb", "4c", 0.1236, 0.25, 0.0486], ["In", "4c", 0.3871, 0.25, 0.1889], ["Mo", "4c", 0.2163, 0.25, 0.4927], ["Mo", "4c", 0.4663, 0.25, 0.7871], ["O", "4c", 0.1348, 0.25, 0.3615], ["O", "4c", 0.3195, 0.25, 0.3968], ["O", "4c", 0.3651, 0.25, 0.7022], ["O", "4c", 0.4568, 0.25, 0.9828], ["O", "8d", 0.0266, 0.0068, 0.7788], ["O", "8d", 0.2028, 0.502, 0.602]], "relaxed_in": "r²SCAN", "starting_structure": "a measured one from the Crystallography Open Database"}, "values": {"electron_mass_mₑ": 3.9, "electron_masses_by_direction_mₑ": {"along b": 1.5, "along a": 15, "along c": 30}, "electron_density_of_states_mass_mₑ": 10, "effective_density_of_conduction_states_at_300_K_per_cm3": 7.9e+20, "conduction_bottom_at": "zone-boundary point k = (0, 0.5, 0)", "distance_to_the_next_conduction_band_eV": 0.0, "hole_mass_mₑ": 7.7, "hole_masses_by_direction_mₑ": {"along a": 3.7, "along b": 13, "along c": 21}, "hole_density_of_states_mass_mₑ": 11, "effective_density_of_valence_states_at_300_K_per_cm3": 9.4e+20, "valence_top_at": "zone-boundary point k = (0, 0.5, 0)", "distance_to_the_next_valence_band_eV": 0.0}, "ground_state": {"method": "r²SCAN", "program": "dft", "energy_above_hull_meV_per_atom": 0, "magnetic_order": "none"}, "notes_on_the_results": {"notes": ["Two bands meet at the conduction bottom, to within 5 meV.", "A check of the slopes at some points suggests that the interpolation makes the holes about 11% too heavy."], "on_the_method": {"known_error": "We have no test on bands as narrow as its electrons' and holes', whose masses depend strongly on the functional, and whose real carriers often hop as small polarons."}}, "run_times": {"this_property": ["r²SCAN single point with band energies, 5 runs (48 atoms, 12 k-points): from 14 s (bands at 22 k-points) to 2.3 min (bands at 320 k-points) on 16 vCPUs (AMD EPYC), summing to 6.6 min.", "r²SCAN single point with band energies (48 atoms, 12 k-points, bands at 1 k-point): 16 s on 4 vCPUs (AMD EPYC).", "BoltzTraP2, band interpolation and Boltzmann transport (48 atoms, 28 bands, 365 irreducible k-points): 5 s on 4 vCPUs (AMD EPYC).", "Together these used 1.8 vCPU-hours."]}}